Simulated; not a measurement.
{"formula": "La2BiF11", "space_group": "Ibam", "property": "spin–orbit splittings at the band edges", "method": {"name": "r²SCAN with spin–orbit coupling", "program": "dft", "known_error": "In our tests on 11 semiconductors with no atom heavier than tellurium, r²SCAN's split-off energies were typically 5% under the measured ones (in Carrier and Wei, arXiv:cond-mat/0403409), while its gaps are usually too narrow, and its spin splittings have had only one test against measurement (Sakano et al., arXiv:1205.3005)."}, "notes": ["The bands, and so the gap, were made self-consistent with spin–orbit coupling, with no atom moved.", "The crystal has an inversion, which with time reversal keeps every level twofold, so no band's spins are split.", "The remaining notes are on the crystal's structure and ground state.", "The gap of a halide in r²SCAN is typically 25 to 35% too narrow, by our tests."], "values": {"r²SCAN_gap_without_the_coupling_eV": 2.21, "r²SCAN_gap_with_the_coupling_eV": 2.25, "valence_top_at": "Γ", "conduction_bottom_at": "Γ", "valence_spin_splitting_meV": 0, "valence_spin_splitting_coefficient_α_eV_Å": 0, "conduction_spin_splitting_meV": 0, "conduction_spin_splitting_coefficient_α_eV_Å": 0}, "structure": {"cell": {"a": 8.489, "b": 10.727, "c": 10.908}, "sites": [["La", "8j", 0.1418, 0.3175, 0], ["Bi", "4a", 0, 0, 0.25], ["F", "4d", 0.5, 0, 0], ["F", "8j", 0.1257, 0.7168, 0], ["F", "16k", 0.0857, 0.1558, 0.1514], ["F", "16k", 0.1909, 0.062, 0.3566]], "relaxed_in": "r²SCAN", "starting_structure": "a calculated one from the Alexandria database"}, "ground_state": {"method": "r²SCAN", "program": "dft", "energy_above_hull_meV_per_atom": 93, "magnetic_order": "none"}, "notes_on_the_results": {"notes": ["Without the coupling, neither edge is a threefold level that lies clear of the other bands, so no split-off energy is given."]}, "run_times": {"this_property": ["r²SCAN+SOC single point with band energies (28 atoms, 3×3×3 k-mesh, with a search for the band edges over many further k-points): 25 s on 16 vCPUs (AMD EPYC)."]}}